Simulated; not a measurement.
{"formula": "RhV3S8", "space_group": "C2", "property": "electric field gradients and quadrupole couplings", "method": {"name": "r²SCAN+rVV10", "program": "dft", "known_error": "In our tests on 74 crystals, none a known magnet or with a U, 83 quadrupole couplings lay typically 10% from the measured ones, but small ones can be far off, and in four salts with nearly degenerate d orbitals Fe's Mössbauer splittings were mostly 1.6 to 3 times too large."}, "notes": ["The gradients are for atoms at rest. Vzz is the tensor's principal value of largest size. A coupling is the size of eQVzz/h, for the isotope's tabulated quadrupole moment Q (Stone, IAEA, INDC(NDS)-0833, 2021). A site's number counts its element's sites in the structure's order.", "The gradients are those of the magnetic state, whose order, uneven filling of the orbitals or slight distortion can give a site a gradient or an asymmetry that the structure's symmetry forbids. Where it makes a site's atoms differ, the largest is given. An NQR line leaves out the hyperfine field of that order, which would split it.", "The remaining notes are on the crystal's structure and ground state.", "r²SCAN+rVV10 can give a metal moments that are too large, or that the real one lacks, and can choose the wrong order."], "caution": "Some of these results are doubtful; see the notes after them.", "values": {"sites": {"Rh": {"Vzz_1e21_V_per_m2": -2.59, "asymmetry": 0.86}, "V1": {"Vzz_1e21_V_per_m2": -3.55, "asymmetry": 0.43, "Vzz_axis": "at 62° to its shortest bond (to S)", "isotope": "51V", "quadrupole_coupling_size_MHz": 4.46, "highest_NQR_line_MHz": 0.938}, "V2": {"Vzz_1e21_V_per_m2": 3.73, "asymmetry": 1.0, "isotope": "51V", "quadrupole_coupling_size_MHz": 4.69, "highest_NQR_line_MHz": 0.898}, "S1": {"Vzz_1e21_V_per_m2": 8.75, "asymmetry": 0.53, "isotope": "33S", "quadrupole_coupling_size_MHz": 14.7, "highest_NQR_line_MHz": 7.67}, "S2": {"Vzz_1e21_V_per_m2": 9.59, "asymmetry": 0.68, "isotope": "33S", "quadrupole_coupling_size_MHz": 16.1, "highest_NQR_line_MHz": 8.65}, "S3": {"Vzz_1e21_V_per_m2": 4.83, "asymmetry": 0.99, "isotope": "33S", "quadrupole_coupling_size_MHz": 8.11, "highest_NQR_line_MHz": 4.67}, "S4": {"Vzz_1e21_V_per_m2": 8.39, "asymmetry": 0.64, "isotope": "33S", "quadrupole_coupling_size_MHz": 14.1, "highest_NQR_line_MHz": 7.5}}}, "structure": {"cell": {"a": 11.338, "b": 6.522, "c": 7.067, "beta": 122.65}, "sites": [["Rh", "2a", 0, 0, 0], ["V", "2a", 0, 0.4399, 0], ["V", "4c", 0.2309, 0.2186, 0.0156], ["S", "4c", 0.0004, 0.23, 0.2616], ["S", "4c", 0.0166, 0.7249, 0.7945], ["S", "4c", 0.2462, 0.4616, 0.2426], ["S", "4c", 0.2464, 0.9539, 0.2341]], "relaxed_in": "r²SCAN+rVV10", "starting_structure": "a calculated one from the Alexandria database"}, "ground_state": {"method": "r²SCAN+rVV10", "program": "dft", "energy_above_hull_meV_per_atom": 44, "magnetic_order": "ferromagnetic", "kind_of_order_is_decided_in_this_method": false}, "notes_on_the_results": {"notes": ["By Löwdin's projections, V1's d orbitals hold 3.74 electrons, and dxy + dx²−y² − (dxz + dyz)/2 − dz² is −0.17, with z along the axis of Vzz; V2's d orbitals hold 3.74 electrons, and dxy + dx²−y² − (dxz + dyz)/2 − dz² is +0.19, with z along the axis of Vzz. These counts move charge from anions to cations, so they compare only between sites with like neighbours, and to about 0.03 electron. A positive imbalance makes Vzz more positive, but uneven p orbitals, which aren't counted, often outweigh it.", "At Rh, S1, S2, S3 and S4, a coarser mesh of k-points may change the gradient by up to a quarter, or by 0.04 × 10²¹ V/m² where it is small.", "Where the asymmetry is near 1, Vzz's sign and axis say little.", "The remaining notes are on the crystal's structure and ground state.", "The crystal's relaxation began in space group R-3m with 12 atoms in the primitive cell, and didn't keep that symmetry.", "The magnetic order is undecided, since an order that lay near or below parallel spins in rougher runs has no final run on this structure.", "The ground state's bands, in r²SCAN+rVV10, touch or overlap only slightly, and that functional can close a real gap."]}, "run_times": {"this_property": ["r²SCAN+rVV10 single point with electric field gradients, 2 runs (24 atoms, spin-polarised): 1.8 min (200 k-points) and 3.2 min (420 k-points) on 16 vCPUs (AMD EPYC).", "r²SCAN+rVV10 single point (24 atoms, 256 k-points, spin-polarised): 3.0 min on 16 vCPUs (AMD EPYC).", "Together these used 2.1 vCPU-hours."]}}